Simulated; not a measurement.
{"formula": "NaLiYCl5", "space_group": "C2/c", "property": "Bader charges", "method": {"name": "r²SCAN+rVV10, with Bader's analysis of the density", "program": "our DFT code", "known_error": "In our tests on over 100 crystals, our DFT code's and VASP's mean charges of an element differed by 0.01 e in the median, and by about 0.3 e at most, in perchlorates, where our DFT code's match a calculation with all the electrons."}, "notes": ["A Bader charge is not an oxidation state: in a salt it's usually smaller, and in an alloy it also counts how the atoms share the space.", "Our own script averages the atoms' charges, and gives any maximum of the density on a bond between two like atoms of a non-metal or metalloid to those atoms.", "The remaining notes are on the crystal's structure and ground state.", "The gap of a halide in r²SCAN+rVV10 is typically 25 to 35% too narrow, by our tests."], "structure": {"cell": {"a": 8.064, "b": 11.671, "c": 9.474, "beta": 111.78}, "sites": [["Na", "4e", 0, 0.3824, 0.25], ["Li", "4e", 0, 0.6944, 0.25], ["Y", "4a", 0, 0, 0], ["Cl", "4e", 0, 0.1036, 0.25], ["Cl", "8f", 0.1521, 0.1867, 0.6431], ["Cl", "8f", 0.1725, 0.4284, 0.9466]], "relaxed_in": "r²SCAN+rVV10", "starting_structure": "a calculated one from the Alexandria database"}, "values": {"mean_charges_e": {"Na": 0.91, "Li": 0.9, "Y": 2.2, "Cl": -0.8}, "mean_basin_volumes_Å3": {"Na": 10.8, "Li": 3.5, "Y": 13.9, "Cl": 35.4}}, "ground_state": {"method": "r²SCAN+rVV10", "program": "our DFT code", "energy_above_hull_meV_per_atom": 41, "magnetic_order": "none"}, "run_times": {"this_property": ["Our DFT code, r²SCAN+rVV10 single point with Bader charges (16 atoms, 100 k-points): 14 s on 16 vCPUs (Intel Xeon)."]}}